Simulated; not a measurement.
{"property": "energy of a planar fault", "host": "CdTe", "host_structure": "zinc-blende", "fault": "inclusion of four hexagonally stacked layers on (1 1 1)", "series": ["The inclusion of four hexagonally stacked layers on (1 1 1) in zinc-blende crystals", "Planar faults in zinc-blende CdTe"], "definition": "The energy is the excess over the perfect crystal, for each unit of the fault's area. The energy is the whole inclusion's, with both its faces.", "method": "r²SCAN, with plane waves and PAW, in a periodic cell of 32 atoms with no vacuum, and one fault in its 61 Å. The stacking defines the structure, so none was searched for. The atoms and the cell relaxed along the normal, keeping the threefold symmetry. The plane waves faded out smoothly about a cutoff of 390 eV, with Gaussian smearing of 0.01 eV, and energies are taken to zero width. It was relaxed on 6×6×1 k-points, and its energy is on 10×10×1. The DFT code's search for lower electronic states ran on each final structure, and included magnetic ones. HSE06, PBEsol and LDA repeated it as single points on r²SCAN's structures, at 300, 300 and 300 eV. The structures were scaled by 0.990 for PBEsol and 0.977 for LDA, which brings the pure host to that functional's own volume. HSE06 took the coarser mesh, and its energies add r²SCAN's change from that to the finer one. TASK gave band edges alone. There is no spin–orbit coupling, and no vibration or temperature. Neighbours are listed out to 3.46 Å, or to 1.22 times the nearest one's distance if that is more.", "known_errors": "Against measured intrinsic, I2 and single Shockley faults in 20 semiconductors, the median error was 10% (6 mJ/m²) in r²SCAN, 11% in HSE06, 18% in PBEsol and 29% in LDA. r²SCAN missed by a factor of 1.7 to 4.6 in ZnO, where it was low, and in GaN, InN, BeO, ZnS and ZnSe, where it was high. Other stackings' energies weren't checked. Cells half as long again moved 14 faults' energies by 1.2 mJ/m² (0.5%) on average, and at most by 9 (2.5%).", "fault_energy_mJ_per_m2": {"r2SCAN": 18.7, "HSE06": 18.6, "PBEsol": 23.9, "LDA": 29.2}, "agreement": "The methods agree on the sign. They span 10.6, or 47% of their mean size.", "band_edges": {"about": "These are one-electron levels of the repeated cell, with no exciton. Each shift is from the perfect crystal's edge, aligned by the atoms' potentials midway between faults, and a narrowing over the gap means that the bands overlap. r²SCAN looked for the edges at the crystal's valleys and along lines of the plane's zone, and the other functionals took its best k-points, which are in the cell's first two reciprocal vectors. A share is a level's within 8 Å of a fault's middle, where 25% of the atoms lie. A level that the fault binds weakly or repels depends on the faults' spacing, and on the field that their steps of potential leave between them. A shift away from the gap comes from the repetition, and a lone fault has none. Against 12 measured falls of an exciton's energy at stacking faults, HSE06's narrowing had a median error of 23% (0.03 eV). It was within 15% for six of seven faults in 4H-SiC and 78% too large for the (4,1) fault, and 31 to 52% too small in GaN, ZnO and GaAs. Other boundaries' levels weren't checked. Cells half as long again moved five narrowings by 0.02 eV (14%) on average, and more than doubled 3C-SiC's, which is polar.", "HSE06": {"perfect_gap_eV": 1.512, "narrowing_eV": -0.005, "last_filled_level": {"shift_eV": 0.006, "share_near_a_fault": 0.42, "k_in_the_plane": [0.0, 0.0]}, "first_empty_level": {"shift_eV": 0.011, "share_near_a_fault": 0.21, "k_in_the_plane": [0.0, 0.0]}}, "r2SCAN": {"perfect_gap_eV": 1.173, "narrowing_eV": -0.006, "last_filled_level": {"shift_eV": 0.007, "share_near_a_fault": 0.4, "k_in_the_plane": [0.0, 0.0]}, "first_empty_level": {"shift_eV": 0.013, "share_near_a_fault": 0.21, "k_in_the_plane": [0.0, 0.0]}}, "TASK": {"perfect_gap_eV": 1.985, "narrowing_eV": -0.005, "last_filled_level": {"shift_eV": 0.007, "share_near_a_fault": 0.38, "k_in_the_plane": [0.0, 0.0]}, "first_empty_level": {"shift_eV": 0.013, "share_near_a_fault": 0.19, "k_in_the_plane": [0.0, 0.0]}}, "agreement_on_the_narrowing": "Every method is within 0.01 of zero."}, "rise_in_an_electron's_potential_energy_across_the_fault_towards_the_cation_face_eV": {"r2SCAN": 0.029, "HSE06": 0.032, "PBEsol": 0.017, "LDA": 0.005}, "at_the_fault_r2SCAN": {"energy_for_each_cell_of_the_plane_meV": 21.8, "area_of_that_cell_ang2": 18.62, "on_the_coarser_mesh_mJ_per_m2": 18.2, "expansion_along_the_normal_ang": 0.04, "before_relaxing_mJ_per_m2": 19.0, "layers_by_cubic_or_hexagonal_stacking": "cccccchhhhcccccc", "nearest_inequivalent_atoms": [{"element": "Te", "height_ang": -4.27, "stacking": "hexagonal", "neighbours_ang": "4 Cd at 2.842", "bader_charge_e": -0.63}, {"element": "Cd", "height_ang": -3.32, "stacking": "hexagonal", "neighbours_ang": "4 Te at 2.841", "bader_charge_e": 0.63}, {"element": "Te", "height_ang": -0.48, "stacking": "hexagonal", "neighbours_ang": "4 Cd at 2.841", "bader_charge_e": -0.63}, {"element": "Cd", "height_ang": 0.48, "stacking": "hexagonal", "neighbours_ang": "4 Te at 2.842", "bader_charge_e": 0.63}, {"element": "Te", "height_ang": 3.32, "stacking": "hexagonal", "neighbours_ang": "4 Cd at 2.842", "bader_charge_e": -0.63}, {"element": "Cd", "height_ang": 4.27, "stacking": "hexagonal", "neighbours_ang": "4 Te at 2.842", "bader_charge_e": 0.63}]}, "perfect_crystal_r2SCAN": {"space_group": "F-43m (216)", "unstrained_cell_to_which_the_indices_refer": {"a_ang": 6.558, "b_ang": 6.558, "c_ang": 6.558, "alpha": 90.0, "beta": 90.0, "gamma": 90.0}, "bulk_modulus_at_fixed_shape_and_sites_GPa": 40, "unstrained_gap_eV": 1.17, "atoms": [{"element": "Te", "neighbours_ang": "4 Cd at 2.839", "bader_charge_e": -0.62}, {"element": "Cd", "neighbours_ang": "4 Te at 2.839", "bader_charge_e": 0.62}]}, "structure_r2SCAN": {"space_group": "P3m1 (156)", "cell_ang": [[4.637, 0.0, 0.0], [2.318, 4.016, 0.0], [0.0, 0.0, 60.615]], "atoms_ang": ["Cd 0.000 0.000 -0.020", "Te 0.000 0.000 2.819", "Cd 4.637 2.677 3.766", "Te 4.637 2.677 6.606", "Cd 2.318 1.339 7.552", "Te 2.318 1.339 10.392", "Cd 0.000 0.000 11.339", "Te 0.000 0.000 14.178", "Cd 4.637 2.677 15.125", "Te 4.637 2.677 17.964", "Cd 2.318 1.339 18.911", "Te 2.318 1.339 21.750", "Cd 0.000 0.000 22.701", "Te 0.000 0.000 25.545", "Cd 2.318 1.339 26.497", "Te 2.318 1.339 29.340", "Cd 0.000 0.000 30.292", "Te 0.000 0.000 33.135", "Cd 2.318 1.339 34.087", "Te 2.318 1.339 36.931", "Cd 0.000 0.000 37.878", "Te 0.000 0.000 40.717", "Cd 4.637 2.677 41.664", "Te 4.637 2.677 44.503", "Cd 2.318 1.339 45.450", "Te 2.318 1.339 48.290", "Cd 0.000 0.000 49.236", "Te 0.000 0.000 52.076", "Cd 4.637 2.677 53.023", "Te 4.637 2.677 55.862", "Cd 2.318 1.339 56.809", "Te 2.318 1.339 59.648"]}, "run_times": ["r²SCAN relaxation of the perfect crystal, in the DFT code (2 atoms): 9 s on 8 vCPUs (AMD EPYC).", "r²SCAN relaxation of a fault, with single points of it and of the perfect crystal, in the DFT code (32 atoms): 1,289 s on 16 vCPUs (Intel Xeon).", "HSE06 single points on r²SCAN's structures, in the DFT code (32 atoms): 1,023 s on 16 vCPUs (Intel Xeon 6975P-C).", "PBEsol search for the perfect crystal's volume, in the DFT code (2 atoms): 4 s on 8 vCPUs (AMD EPYC).", "PBEsol single points on r²SCAN's structures, in the DFT code (32 atoms): 249 s on 16 vCPUs (Intel Xeon).", "LDA search for the perfect crystal's volume, in the DFT code (2 atoms): 3 s on 8 vCPUs (AMD EPYC).", "LDA single points on r²SCAN's structures, in the DFT code (32 atoms): 279 s on 16 vCPUs (Intel Xeon).", "TASK single points on r²SCAN's structures, in the DFT code (32 atoms): 969 s on 16 vCPUs (Intel Xeon)."]}